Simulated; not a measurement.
{"formula": "MnZrSe4", "space_group": "C2/m", "property": "Bader charges", "method": {"name": "r²SCAN+rVV10, with Bader's analysis of the density", "program": "our DFT code", "known_error": "In our tests on over 100 crystals, our DFT code's and VASP's mean charges of an element differed by 0.01 e in the median, and by about 0.3 e at most, in perchlorates, where our DFT code's match a calculation with all the electrons."}, "notes": ["Sites are numbered by element in the order of the structure's list, and are given only where an element's atoms differ by 0.05 e or more.", "A Bader charge is not an oxidation state: in a salt it's usually smaller, and in an alloy it also counts how the atoms share the space.", "Our own script averages the atoms' charges, and gives any maximum of the density on a bond between two like atoms of a non-metal or metalloid to those atoms.", "Electrons between the atoms, as in an electride, count as an atom's unless the density has a maximum there.", "The remaining notes are on the crystal's structure and ground state.", "Without a U, r²SCAN+rVV10 can turn an insulating sulfide or selenide with moments into a metal, as r²SCAN did GaV₄S₈ in our tests, though most such metals had no gap in HSE06 either.", "r²SCAN+rVV10 can give a metal moments that are too large, or that the real one lacks, and can choose the wrong order."], "structure": {"cell": {"a": 13.603, "b": 3.686, "c": 6.288, "beta": 116.79}, "sites": [["Mn", "2a", 0, 0, 0], ["Zr", "2d", 0, 0.5, 0.5], ["Se", "4i", 0.1274, 0, 0.4416], ["Se", "4i", 0.3776, 0, 0.0262]], "relaxed_in": "r²SCAN+rVV10", "starting_structure": "a calculated one from the Alexandria database"}, "values": {"mean_charges_e": {"Mn": 1.16, "Zr": 2.02, "Se": -0.79}, "charges_of_unlike_sites_e": {"Se1": -0.85, "Se2": -0.73}, "mean_basin_volumes_Å3": {"Mn": 10.6, "Zr": 13.1, "Se": 29.3}}, "ground_state": {"method": "r²SCAN+rVV10", "program": "our DFT code", "energy_above_hull_meV_per_atom": 81, "magnetic_order": "ferromagnetic"}, "run_times": {"this_property": ["Our DFT code, r²SCAN+rVV10 single point with Bader charges (6 atoms, 768 k-points, spin-polarised): 38 s on 16 vCPUs (AMD EPYC)."]}}